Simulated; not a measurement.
{"formula": "MgNi2Ga2", "space_group": "P4/mbm", "property": "orbital make-up of the electronic states", "method": {"name": "r²SCAN, with Löwdin's projections of the states", "program": "our DFT code", "known_error": "In our tests on 61 crystals, our DFT code and VASP agreed within 0.05 eV on a centre and 1 point on a share nine times in ten, but another choice of orbitals often changes a share by 10 to 60% of itself, and typically moves a centre by 0.1 eV, or by 0.3 for an early metal's d and 0.7 for a metal's p."}, "notes": ["Our DFT code projects the states on free atoms' orbitals, made orthogonal by Löwdin's method, and our own script averages over energy, so counts and shares are approximate.", "A shell's centre is the mean energy of the middle 80% of its filled states, over all its element's atoms, and its marks are the means around their 10% and 90% points. Its count includes its share of the bonds, so a formally empty shell has one too.", "Energies are from the Fermi level, and states are counted down to −12 eV, or −17 for Ga 4s and Ga 4p. A shell may have gaps between its marks, so its centre is a mean and needn't be a level. Weight in a distant band can pull a mark far out, and the centre too.", "Densities of states are of both spins, and are converged to about 5%, except beside narrow peaks and in dips. Those at the Fermi level are averaged over about 0.1 eV, so beside a steep edge they take in its tail.", "The rest of the states lies in shells that aren't named, such as most elements' outer s, or in no orbital, as between the atoms. Most metals' empty p shells aren't projected on, so their neighbours' counts and shares take in part of that weight."], "structure": {"cell": {"a": 6.849, "c": 2.873}, "sites": [["Mg", "2a", 0, 0, 0], ["Ni", "4g", 0.1404, 0.6404, 0], ["Ga", "4h", 0.3457, 0.8457, 0.5]], "relaxed_in": "r²SCAN", "starting_structure": "a calculated one from the Alexandria database"}, "values": {"filled_shells": {"Ni 3d": {"electrons_per_atom": 9.0, "centre_eV": -2.19, "lower_mark_eV": -3.6, "upper_mark_eV": -1.1}, "Ga 4s": {"electrons_per_atom": 1.2, "centre_eV": -7.42, "lower_mark_eV": -10.2, "upper_mark_eV": -3.6}, "Ga 4p": {"electrons_per_atom": 2.7, "centre_eV": -4.07, "lower_mark_eV": -8.2, "upper_mark_eV": -1.1}}, "states_at_the_fermi_level_per_eV_per_atom": 0.28, "mean_states_per_eV_per_atom_in_ranges_from_the_fermi_level": {"−1.5 to 0 eV": 0.5, "−0.3 to 0 eV": 0.29, "0 to 0.3 eV": 0.28, "0 to 1.5 eV": 0.3}, "shares_at_the_fermi_level_percent": {"Ni 3d": 46, "Ga 4p": 34, "Ga 4s": 6, "the rest": 14}, "states_at_the_fermi_level_per_eV_per_atom_of_its_element": {"Ni 3d": 0.32, "Ga 4s": 0.041, "Ga 4p": 0.23}}, "ground_state": {"method": "r²SCAN", "program": "our DFT code", "energy_above_hull_meV_per_atom": 70, "magnetic_order": "none"}, "notes_on_the_results": {"notes": ["Within 1.5 eV of the Fermi level the density of states, per eV and atom and averaged over about 0.1 eV, is highest (1.33) at the lower end of that range. Within 1.5 eV of the Fermi level it is lowest (0.19) at +0.45 eV."]}, "run_times": {"this_property": ["Our DFT code, r²SCAN single point with density of states (10 atoms, 300 k-points, 2,300-point k-mesh for the density of states): 23 s on 16 vCPUs (Intel Xeon)."]}}